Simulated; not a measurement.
{"formula": "NiFe2Br8", "space_group": "C2/m", "property": "magnetic ground state among collinear orders", "method": {"name": "r²SCAN+U+rVV10 (U = 2.4 eV on Ni and 2.5 eV on Fe)", "program": "dft", "known_error": "On oxides and halides with a U in our tests, it told rightly whether a magnet has a net moment or is an antiferromagnet in 158 of 184, missed measured ordered moments by 0.3 μB on average, and gave an order to 10 of 11 that really have none. Its competing phases and elements may have used any of our builds. Put on one zero, their energies agreed within 0.13 meV per atom in nine of ten, but about one magnetic run in fifty ended in another state."}, "notes": ["The moments are spins alone, and a site's is that within a sphere whose radius is about 0.4 of its atom's shortest bond.", "A label such as Br1 counts that element's sites, in the structure's order.", "In our tests on five chlorides and bromides, the gap in r²SCAN with a U was up to 1.5 eV too narrow."], "caution": "Some of these results are doubtful; see the notes after them.", "values": {"magnetic_order": "antiferromagnetic", "kind_of_order_is_decided_in_this_method": true, "net_moment_μB_per_formula_unit": 0.0, "site_moments_μB": {"Ni": [1.61, -1.61], "Fe": [3.84, -3.84], "Br1": [0.08, -0.08], "Br2": [0.17, -0.17], "Br3": [0.08, -0.08]}, "list_of_orders": [{"order": "the ground state's order (spins opposed in all of the Fe–Ni pairs at 3.35 Å, all at 4.38 Å and 2/3 of the Fe–Fe pairs at 4.69 Å)", "energy_meV_per_magnetic_atom": -31}, {"order": "spins opposed in none of the Fe–Ni pairs at 3.35 Å, all at 4.38 Å and 1/3 of the Fe–Fe pairs at 4.69 Å", "energy_meV_per_magnetic_atom": -28}, {"order": "spins opposed in all of the Fe–Ni pairs at 3.35 Å, all at 4.38 Å and 1/3 of the Fe–Fe pairs at 4.69 Å", "energy_meV_per_magnetic_atom": -28}, {"order": "Fe opposed to Ni (spins opposed in all of the Fe–Ni pairs at 3.35 Å, all at 4.38 Å and none of the Fe–Fe pairs at 4.69 Å)", "energy_meV_per_magnetic_atom": -23}, {"order": "parallel spins", "energy_meV_per_magnetic_atom": 0}]}, "structure": {"cell": {"a": 13.179, "b": 7.82, "c": 6.231, "beta": 92.26}, "sites": [["Ni", "2a", 0, 0, 0], ["Fe", "4i", 0.1713, 0, 0.6179], ["Br", "4i", 0.1662, 0, 0.2374], ["Br", "4i", 0.3397, 0, 0.7255], ["Br", "8j", 0.0797, 0.231, 0.7682]], "relaxed_in": "r²SCAN+U+rVV10 (U = 2.4 eV on Ni and 2.5 eV on Fe)", "starting_structure": "a calculated one from the Open Quantum Materials Database"}, "ground_state": {"method": "r²SCAN+U+rVV10", "program": "dft", "energy_above_hull_meV_per_atom": 59}, "notes_on_the_results": {"notes": ["By their coarse meshes of k-points, the list's energies can be several meV off.", "The crystal's relaxation moved far from the starting structure.", "Spins are opposed in all of the Fe–Ni pairs at 3.35 Å and in all at 4.39 Å. The spins form alternating (1 0 −1) layers, 2.9 Å apart.", "This is the lowest state found from 21 collinear starts. The list's distances and energies, per Ni or Fe atom, are from rougher runs with fewer k-points, on the structure relaxed from parallel spins. With the two compared states relaxed and with the full k-points, this state lies 33 meV per Ni or Fe atom below parallel spins. The list leaves out further states, from −26 up.", "By our own fit to the orders' energies, the couplings compete. So a non-collinear order, which this search leaves out, may be lower."]}}